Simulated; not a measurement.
{"material": "amorphous Si₂₅Se₆₀Te₁₅", "family": "infrared chalcogenide glasses", "design": {"base": "Se", "second": "Te", "second_percent": 15, "third": "Si", "third_percent": 25, "fourth": null, "fourth_percent": 0}, "nominal_atomic_percent": {"Se": 60.0, "Si": 25.0, "Te": 15.0}, "method": "One cell of this glass, which learned potentials quenched from the melt and DFT then relaxed. One cell's values scatter about the glass's. The melts were cooled under a load, which was chosen to bring six trial glasses near their measured densities. So fast a quench leaves more disorder than a real glass has, and the composition may really crystallise or unmix. VASP then calculated the cells in r²SCAN+rVV10 at one k-point, without spin. A learned potential proposes how the ions follow a strain or a field, and directions in which it slides are pinned. That can leave one cell's modulus a fifth too high. The moduli are Voigt's averages, an upper bound. Neighbours are counted within 0.4 Å of the sum of their covalent radii but not across four-membered rings, and their means are over the atoms. The mean bond length averages each kind of bond's median. The formation energy is from the elements' crystals and molecules, with no correction. The electrons' responses are plain r²SCAN's. The spectrum is of independent electrons on a finer mesh, with the empty bands raised by HSE06's shift. Tauc's line is fitted where α is 100,000 to 400,000 per cm. The index is at 1550 nm, from that spectrum alone. The index leaves out the defects' absorption, below the Tauc gap or under 0.25 eV in r²SCAN. A nearly gapless cell's index can be a fifth from the others'.", "check_against_measurements": {"summary": "Against measurements on chalcogenide films and glasses, this method's mean error, and its root-mean-square error in a change, were: density 3% low and 4% (32 cases, and 1 with no value); Young's modulus 14% low and 20% (32 cases); index 7% high and 11% (18 cases); dielectric constant κ 4% high and 24% (8 cases, and 2 with no value); Tauc gap 22% low and 29% (27 cases). Over amorphous materials of all sorts, they were 1% high and 2% for 50 bond lengths, and 1% high and 13% for 53 coordination numbers. Between like materials the Tauc gap did no better than predicting no change. There were too few cases to judge dielectric constant κ. No formation energy or thermal conductivity was compared.", "properties": {"density": {"bar": "met", "least_change_taken_as_resolved": "10%"}, "Young's modulus": {"bar": "missed, with an error in a change of 20%, against a bar of 13% and 44% for predicting no change", "least_change_taken_as_resolved": "22%"}, "refractive index": {"bar": "missed, with an error in a change of 11%, against a bar of 3.5% and 22% for predicting no change", "least_change_taken_as_resolved": "13%"}, "mean bond length": {"bar": "missed, with an error in a change of 2.7% among films, against a bar of 2% and 22% for predicting no change", "least_change_taken_as_resolved": "4%"}, "mean coordination number": {"bar": "missed, with an error in a change of 13% (15% among films), against a bar of 10% and 69% for predicting no change", "least_change_taken_as_resolved": "17%"}}, "failed": {"Tauc gap, between like materials": "an error in a change of 29%, against a bar of 9% and 24% for predicting no change"}}, "atoms_in_the_cell": {"Se": 60, "Si": 25, "Te": 15}, "density_g_per_cm3": 3.895, "youngs_modulus_gpa": 10.891, "mean_coordination": 2.52, "mean_bond_length_angstrom": 2.363, "formation_energy_ev_per_atom": -0.281, "static_dielectric_constant": 8.652, "refractive_index": 2.444, "tauc_gap_ev": 1.524, "bulk_modulus_gpa": 11.142, "shear_modulus_gpa": 4.073, "electronic_dielectric_constant": 6.016, "hse06_gap_between_levels_at_gamma_ev": 1.306, "failures": [], "structure_from_the_learned_potential": {"cubic_cell_side_angstrom": 14.633, "positions_angstrom": {"Se": [[10.104, 13.307, 12.04], [9.703, 8.257, 7.731], [12.103, 14.617, 0.529], [11.701, 10.336, 10.114], [6.836, 2.412, 3.938], [8.22, 11.22, 8.185], [3.938, 11.007, 2.767], [7.682, 4.626, 0.832], [9.336, 6.099, 3.851], [3.955, 0.56, 7.367], [14.497, 3.177, 2.612], [7.795, 9.603, 4.727], [13.514, 12.709, 4.784], [4.599, 11.598, 8.485], [12.251, 5.803, 1.332], [1.071, 6.662, 3.577], [13.373, 8.627, 13.005], [6.611, 13.112, 5.68], [2.639, 13.909, 10.621], [8.912, 1.278, 14.485], [4.563, 10.178, 11.904], [3.605, 5.806, 8.438], [7.186, 14.394, 9.271], [6.015, 4.554, 4.352], [12.881, 9.869, 6.568], [6.314, 7.567, 2.19], [11.82, 3.569, 13.815], [9.312, 2.653, 10.096], [12.443, 2.196, 8.144], [7.551, 6.127, 9.68], [9.101, 12.19, 0.553], [12.814, 0.349, 4.822], [12.906, 11.314, 1.122], [10.688, 2.701, 2.74], [3.83, 5.039, 1.172], [3.319, 13.037, 14.18], [4.463, 1.601, 10.978], [1.122, 12.833, 7.645], [9.533, 7.898, 0.236], [6.25, 3.116, 7.942], [4.781, 14.032, 2.804], [0.624, 4.29, 9.264], [11.319, 8.725, 3.535], [2.947, 4.6, 12.189], [6.086, 10.423, 0.393], [11.821, 13.222, 8.062], [8.373, 9.997, 12.06], [6.515, 13.326, 12.667], [6.289, 7.097, 13.088], [11.15, 6.14, 10.499], [0.567, 7.072, 6.554], [9.53, 1.229, 6.476], [0.874, 13.191, 2.071], [9.799, 4.784, 7.059], [10.104, 12.2, 4.841], [1.54, 9.856, 0.26], [1.71, 3.633, 5.795], [1.857, 7.554, 11.362], [12.703, 4.932, 5.03], [14.084, 12.019, 12.337]], "Si": [[10.949, 1.967, 0.591], [6.375, 9.369, 13.006], [8.209, 11.495, 5.918], [2.21, 5.6, 10.234], [7.499, 6.869, 0.361], [11.673, 0.497, 6.81], [3.147, 13.328, 8.447], [6.522, 12.716, 7.916], [10.528, 7.091, 2.163], [13.709, 10.03, 11.196], [5.062, 11.771, 13.467], [12.428, 4.156, 2.917], [9.667, 6.252, 8.825], [10.13, 13.971, 14.23], [2.397, 11.736, 1.19], [7.343, 5.654, 2.857], [10.216, 2.781, 8.006], [7.376, 3.862, 9.779], [1.594, 5.287, 7.401], [11.823, 8.867, 8.357], [14.122, 10.515, 14.026], [11.922, 11.906, 6.206], [8.423, 12.082, 12.99], [0.25, 4.647, 4.365], [5.47, 1.219, 8.943]], "Te": [[5.567, 1.684, 1.774], [0.643, 4.101, 13.146], [2.526, 10.309, 4.809], [2.49, 14.379, 3.755], [3.916, 7.937, 5.067], [12.183, 2.093, 11.751], [6.21, 8.478, 6.411], [3.033, 2.718, 2.112], [13.083, 6.744, 8.796], [0.159, 1.406, 12.372], [6.138, 3.417, 11.886], [13.594, 9.279, 2.563], [1.673, 6.27, 1.04], [0.421, 0.05, 9.572], [1.131, 9.468, 9.792]]}}, "structure_relaxed_by_dft": {"cubic_cell_side_angstrom": 14.636, "positions_angstrom": {"Se": [[10.01, 13.354, 11.899], [9.737, 8.251, 7.676], [12.089, 14.621, 0.365], [11.675, 10.282, 10.107], [6.821, 2.465, 4.072], [8.268, 11.237, 8.227], [3.913, 10.986, 2.725], [7.674, 4.61, 0.9], [9.34, 6.07, 3.902], [3.957, 0.494, 7.346], [14.607, 3.272, 2.695], [7.841, 9.554, 4.775], [13.519, 12.663, 4.739], [4.686, 11.609, 8.65], [12.272, 5.833, 1.35], [1.078, 6.801, 3.531], [13.319, 8.635, 13.035], [6.556, 13.021, 5.695], [2.582, 13.915, 10.609], [8.917, 1.337, 14.42], [4.484, 10.047, 11.99], [3.607, 5.952, 8.516], [7.246, 14.48, 9.187], [5.96, 4.598, 4.392], [12.93, 9.866, 6.593], [6.305, 7.578, 2.205], [11.831, 3.61, 13.74], [9.265, 2.658, 10.046], [12.475, 2.217, 8.181], [7.519, 6.15, 9.634], [9.053, 12.238, 0.429], [13.02, 0.356, 4.899], [12.785, 11.335, 1.156], [10.796, 2.662, 2.691], [3.803, 5.164, 1.281], [3.335, 13.027, 14.216], [4.421, 1.623, 10.923], [1.21, 12.663, 7.614], [9.545, 7.903, 0.298], [6.191, 3.148, 7.89], [4.765, 13.979, 2.776], [0.717, 4.227, 9.289], [11.318, 8.718, 3.609], [2.943, 4.578, 12.259], [6.134, 10.435, 0.375], [11.9, 13.23, 8.066], [8.361, 9.955, 12.031], [6.428, 13.27, 12.533], [6.34, 7.045, 13.109], [11.106, 6.19, 10.528], [0.491, 7.013, 6.621], [9.63, 1.225, 6.422], [0.912, 13.352, 2.035], [9.839, 4.804, 7.051], [10.103, 12.201, 4.891], [1.431, 9.885, 0.307], [1.831, 3.751, 5.772], [1.8, 7.534, 11.452], [12.711, 4.93, 5.046], [14.005, 12.035, 12.368]], "Si": [[10.977, 1.996, 0.504], [6.382, 9.321, 13.015], [8.212, 11.461, 5.955], [2.224, 5.607, 10.309], [7.52, 6.852, 0.4], [11.772, 0.508, 6.816], [3.176, 13.282, 8.487], [6.555, 12.722, 7.953], [10.544, 7.083, 2.223], [13.661, 10.037, 11.234], [5.029, 11.724, 13.453], [12.499, 4.159, 2.91], [9.661, 6.268, 8.829], [10.086, 14.019, 14.099], [2.335, 11.757, 1.207], [7.338, 5.67, 2.911], [10.239, 2.79, 7.977], [7.341, 3.882, 9.714], [1.65, 5.297, 7.463], [11.86, 8.814, 8.341], [14.011, 10.543, 14.077], [11.954, 11.896, 6.21], [8.372, 12.088, 12.874], [0.295, 4.821, 4.445], [5.459, 1.232, 8.905]], "Te": [[5.633, 1.725, 1.836], [0.639, 3.965, 13.118], [2.594, 10.378, 4.857], [2.541, 14.331, 3.821], [3.929, 7.98, 5.003], [12.135, 2.162, 11.635], [6.224, 8.41, 6.402], [3.114, 2.72, 2.06], [13.079, 6.655, 8.785], [0.051, 1.311, 12.263], [6.134, 3.403, 11.83], [13.553, 9.321, 2.597], [1.595, 6.255, 1.032], [0.327, 14.488, 9.49], [1.117, 9.475, 9.9]]}}, "run_times": ["melt and quench on a learned NEP in LAMMPS, and an anneal on PET-MAD-S 1.6, 6 runs (100 atoms): 828 to 1,254 s each on 4 vCPUs (AMD EPYC).", "r²SCAN+rVV10 relaxation in VASP, 6 runs (100 atoms): 381 to 926 s each on 16 vCPUs (AMD EPYC, Intel Xeon).", "r²SCAN response to a field in VASP, 4 runs (100 atoms): 1,078 to 2,632 s each on 16 vCPUs (AMD EPYC, Intel Xeon).", "r²SCAN+rVV10 force constants in VASP, 4 runs (100 atoms): 447 to 548 s each on 16 vCPUs (AMD EPYC, Intel Xeon).", "r²SCAN+rVV10 elastic constants in VASP, 6 runs (100 atoms): 773 to 1,281 s each on 16 vCPUs (AMD EPYC, Intel Xeon).", "HSE06 levels in VASP, 4 runs (100 atoms): 130 to 207 s each on 16 vCPUs (AMD EPYC).", "r²SCAN optical spectrum in VASP, 4 runs (100 atoms): 491 to 1,062 s each on 16 vCPUs (AMD EPYC)."]}